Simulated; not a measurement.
{"material": "amorphous Hf₃₇La₃₇Ti₂₆ oxide", "family": "amorphous high-κ oxides", "design": {"base": "Hf", "second": "Ti", "second_percent": 26, "third": "La", "third_percent": 37, "fourth": null, "fourth_percent": 0, "nitrogen": 0}, "nominal_atomic_percent": {"Hf": 13.14, "La": 13.14, "O": 64.48, "Ti": 9.24}, "method": "One cell of this glass, which learned potentials quenched from the melt and DFT then relaxed. One cell's values scatter about the glass's. Springs kept the hot anions from pairing. So fast a quench leaves more disorder than a real glass has, and the composition may really crystallise or unmix. VASP then calculated the cells in r²SCAN+rVV10 at one k-point, without spin. A cell counts as relaxed if no force is over 0.15 eV/Å. A learned potential proposes how the ions follow a strain or a field, and directions in which it slides are pinned. That can leave one cell's modulus a fifth too high. The moduli are Voigt's averages, an upper bound. Neighbours are counted within 1.32 times the cation's usual distance to its three nearest anions, and their means are over the cations. The mean bond length averages each kind of bond's median. The formation energy is from the elements' crystals and molecules, whose runs had their own cutoff and k-meshes, with no correction. The electrons' responses are plain r²SCAN's. The spectrum is of independent electrons on a finer mesh, with the empty bands raised by HSE06's shift. Tauc's line is fitted where α is 30,000 to 200,000 per cm, and no gap is given where it ends well below the cells' lowest transitions. The index is at 633 nm, from ε∞ in a finite field, with that spectrum's dispersion.", "check_against_measurements": {"summary": "Against measurements on dense films and bulk glasses of oxides and oxynitrides, this method's mean error, and its root-mean-square error in a change, were: density 1% low and 5% (45 cases); Young's modulus 18% low and 21% (29 cases); index 1% high and 3% (34 cases); dielectric constant κ 3% low and 37% (76 cases); Tauc gap 13% low and 23% (31 cases, and 1 with no value). Over amorphous materials of all sorts, they were 1% high and 2% for 50 bond lengths, and 1% high and 13% for 53 coordination numbers. No formation energy or thermal conductivity was compared.", "properties": {"density": {"bar": "met", "least_change_taken_as_resolved": "12%"}, "Young's modulus": {"bar": "missed, with an error in a change of 21% (23% among films), against a bar of 11% and 64% for predicting no change", "least_change_taken_as_resolved": "26%"}, "refractive index": {"bar": "missed, with an error in a change of 4.1% among films, against a bar of 3.5% and 19% for predicting no change", "least_change_taken_as_resolved": "7%"}, "dielectric constant κ": {"bar": "missed, with an error in a change of 37% (45% among films), against a bar of 15% and 90% for predicting no change", "least_change_taken_as_resolved": "57%"}, "Tauc gap": {"bar": "missed, with an error in a change of 23%, against a bar of 9% and 39% for predicting no change", "least_change_taken_as_resolved": "26%"}, "mean bond length": {"bar": "missed, with an error in a change of 2.7% among films, against a bar of 2% and 22% for predicting no change", "least_change_taken_as_resolved": "4%"}, "mean coordination number": {"bar": "missed, with an error in a change of 13% (15% among films), against a bar of 10% and 69% for predicting no change", "least_change_taken_as_resolved": "17%"}}}, "known_limit": "In the comparison with measurements, five of nine films with much La or Zr had a calculated κ of 1.6 to 1.8 times the measured one, though two of LaLuO₃ had a third too little. So a rise in κ that comes from adding either may not be real.", "atoms_in_the_cell": {"Hf": 13, "La": 14, "O": 65, "Ti": 9}, "density_g_per_cm3": 6.953, "youngs_modulus_gpa": 99.768, "mean_coordination": 6.611, "mean_bond_length_angstrom": 2.256, "formation_energy_ev_per_atom": -3.695, "bulk_modulus_gpa": 113.056, "shear_modulus_gpa": 36.871, "failures": [], "structure_from_the_learned_potential": {"cubic_cell_side_angstrom": 11.129, "positions_angstrom": {"Hf": [[8.737, 7.246, 4.447], [5.445, 2.54, 6.69], [8.15, 3.462, 4.856], [8.331, 0.777, 7.872], [11.032, 6.09, 9.939], [5.929, 5.149, 2.035], [7.52, 10.466, 10.675], [6.524, 2.066, 2.293], [0.319, 2.851, 9.653], [10.16, 1.129, 1.717], [4.963, 7.071, 10.505], [2.344, 0.921, 0.166], [2.129, 8.299, 10.944]], "La": [[6.053, 5.828, 7.263], [3.416, 4.628, 4.714], [7.045, 10.642, 4.744], [2.389, 4.625, 1.231], [9.71, 4.726, 2.032], [2.226, 1.194, 6.905], [4.807, 10.534, 8.831], [10.006, 8.821, 1.386], [11.013, 5.432, 6.361], [4.674, 3.139, 9.936], [2.591, 8.238, 6.899], [8.637, 8.538, 7.781], [10.815, 10.101, 5.048], [4.802, 10.043, 1.685]], "O": [[2.979, 0.467, 1.963], [6.583, 0.897, 6.672], [4.906, 3.339, 2.605], [3.563, 8.296, 9.382], [1.865, 10.288, 10.487], [1.138, 3.563, 5.415], [3.855, 7.963, 0.852], [9.383, 5.042, 4.455], [3.461, 10.31, 7.002], [4.172, 4.269, 7.016], [6.361, 3.13, 0.426], [7.831, 1.656, 3.878], [0.704, 9.767, 7.503], [5.26, 0.773, 3.355], [4.014, 2.243, 5.277], [7.15, 7.709, 5.709], [4.592, 6.98, 5.767], [2.294, 2.916, 3.108], [9.343, 6.735, 9.005], [2.23, 5.836, 6.305], [9.643, 6.486, 0.456], [7.502, 3.972, 2.777], [9.629, 10.62, 8.993], [11.082, 1.201, 5.618], [8.357, 8.57, 10.712], [2.454, 2.884, 10.789], [7.194, 1.216, 9.733], [10.454, 7.123, 3.129], [4.504, 5.249, 0.462], [8.788, 2.53, 1.031], [2.115, 0.738, 4.468], [1.475, 8.377, 4.748], [0.962, 0.999, 8.972], [1.288, 8.512, 1.75], [10.532, 2.696, 3.093], [6.624, 7.11, 9.16], [4.667, 6.109, 3.246], [1.57, 6.394, 11.114], [6.352, 3.959, 5.408], [9.992, 7.612, 5.992], [7.155, 10.179, 8.563], [10.511, 4.426, 8.507], [9.41, 2.265, 9.215], [5.457, 9.044, 3.772], [1.752, 5.766, 3.224], [4.221, 0.798, 10.653], [6.704, 0.311, 1.219], [6.608, 3.527, 8.226], [8.818, 10.57, 6.38], [10.847, 10.825, 2.844], [4.267, 1.704, 8.089], [1.83, 3.583, 8.369], [8.202, 4.502, 10.025], [8.408, 5.21, 6.909], [1.265, 6.38, 8.444], [7.146, 6.553, 3.314], [0.161, 8.492, 10.097], [4.138, 5.722, 9.073], [0.059, 4.305, 11.08], [8.711, 2.604, 6.703], [8.738, 9.126, 3.757], [6.711, 6.444, 0.582], [9.205, 10.856, 0.648], [0.337, 1.569, 0.353], [5.813, 9.347, 10.818]], "Ti": [[3.468, 1.531, 3.534], [5.664, 7.369, 4.319], [1.152, 7.452, 3.245], [8.634, 3.95, 8.135], [7.93, 2.761, 10.596], [0.293, 10.269, 9.156], [2.711, 5.114, 7.978], [8.092, 6.771, 10.462], [0.734, 2.219, 4.325]]}}, "structure_relaxed_by_dft": {"cubic_cell_side_angstrom": 11.106, "positions_angstrom": {"Hf": [[8.712, 7.237, 4.422], [5.45, 2.522, 6.658], [8.152, 3.466, 4.802], [8.324, 0.768, 7.833], [11.046, 6.094, 9.907], [5.919, 5.183, 2.031], [7.539, 10.442, 10.634], [6.486, 2.085, 2.276], [0.321, 2.855, 9.666], [10.094, 1.15, 1.749], [4.983, 7.098, 10.462], [2.299, 0.908, 0.218], [2.144, 8.281, 10.932]], "La": [[6.041, 5.806, 7.235], [3.422, 4.57, 4.675], [7.054, 10.615, 4.697], [2.429, 4.619, 1.242], [9.712, 4.734, 2.01], [2.203, 1.206, 6.925], [4.829, 10.542, 8.791], [10.019, 8.814, 1.368], [10.998, 5.451, 6.361], [4.635, 3.128, 9.911], [2.591, 8.211, 6.908], [8.613, 8.499, 7.746], [10.821, 10.059, 5.044], [4.809, 10.056, 1.646]], "O": [[2.929, 0.387, 1.998], [6.561, 0.863, 6.647], [4.88, 3.408, 2.581], [3.551, 8.328, 9.362], [1.746, 10.261, 10.558], [1.14, 3.528, 5.447], [3.871, 7.966, 0.848], [9.355, 5.08, 4.436], [3.434, 10.306, 7.002], [4.171, 4.234, 6.986], [6.334, 3.121, 0.41], [7.816, 1.646, 3.835], [0.68, 9.738, 7.507], [5.229, 0.791, 3.325], [3.997, 2.206, 5.271], [7.138, 7.728, 5.688], [4.581, 7.014, 5.791], [2.258, 2.835, 3.114], [9.346, 6.71, 8.97], [2.244, 5.807, 6.259], [9.658, 6.478, 0.448], [7.483, 3.983, 2.77], [9.585, 10.603, 9.015], [11.038, 1.194, 5.665], [8.367, 8.554, 10.685], [2.443, 2.87, 10.807], [7.173, 1.202, 9.684], [10.432, 7.125, 3.11], [4.517, 5.266, 0.427], [8.745, 2.547, 1.031], [2.061, 0.672, 4.525], [1.474, 8.323, 4.753], [0.948, 0.989, 9.002], [1.295, 8.441, 1.755], [10.429, 2.704, 3.17], [6.642, 7.093, 9.116], [4.621, 6.126, 3.238], [1.656, 6.354, 11.021], [6.342, 3.943, 5.38], [9.981, 7.61, 5.957], [7.154, 10.149, 8.521], [10.505, 4.413, 8.503], [9.384, 2.261, 9.173], [5.445, 9.042, 3.741], [1.676, 5.678, 3.221], [4.169, 0.744, 10.663], [6.716, 0.329, 1.201], [6.602, 3.524, 8.208], [8.828, 10.543, 6.359], [10.853, 10.837, 2.845], [4.273, 1.714, 8.08], [1.858, 3.575, 8.398], [8.205, 4.501, 10.008], [8.406, 5.21, 6.887], [1.264, 6.378, 8.364], [7.107, 6.556, 3.307], [0.169, 8.416, 10.071], [4.15, 5.762, 8.999], [0.079, 4.316, 11.085], [8.674, 2.602, 6.66], [8.74, 9.122, 3.716], [6.72, 6.446, 0.569], [9.202, 10.848, 0.651], [0.314, 1.61, 0.406], [5.835, 9.304, 10.769]], "Ti": [[3.398, 1.441, 3.568], [5.628, 7.375, 4.317], [1.149, 7.397, 3.249], [8.622, 3.939, 8.108], [7.906, 2.758, 10.559], [0.268, 10.233, 9.16], [2.726, 5.102, 7.935], [8.104, 6.753, 10.431], [0.691, 2.202, 4.357]]}}, "run_times": ["melt and quench on the learned potential PET-MAD-S 1.6 (with VASP's single points, to correct its pressure), 6 runs (96 to 101 atoms): 7,061 to 16,540 s each on 4 vCPUs (AMD EPYC).", "r²SCAN+rVV10 relaxation in VASP, 6 runs (96 to 101 atoms): 492 to 1,978 s each on 16 vCPUs (AMD EPYC, Intel Xeon).", "r²SCAN response to a field in VASP, 4 runs (96 to 101 atoms): 2,241 to 3,707 s each on 16 vCPUs (AMD EPYC).", "r²SCAN+rVV10 force constants in VASP, 4 runs (96 to 101 atoms): 1,373 to 2,384 s each on 16 vCPUs (AMD EPYC, Intel Xeon).", "r²SCAN+rVV10 elastic constants in VASP, 6 runs (96 to 101 atoms): 1,889 to 9,159 s each on 16 vCPUs (AMD EPYC).", "HSE06 levels in VASP, 4 runs (96 to 101 atoms): 380 to 582 s each on 16 vCPUs (AMD EPYC).", "r²SCAN optical spectrum in VASP, 4 runs (96 to 101 atoms): 851 to 1,407 s each on 16 vCPUs (AMD EPYC, Intel Xeon)."]}